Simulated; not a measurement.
{"film": "amorphous In–Ti oxide (In:Ti = 5:1)", "defect": "one added H", "series": "Added H atoms in amorphous In–Ti oxide (In:Ti = 5:1), from site to site", "method": "Plane-wave PAW DFT in our DFT code, at the one k-point (¼, ¼, ¼) and at the film's own fixed lattice. r²SCAN found the structures, with the middle of a smooth cutoff at 330 eV in the searches and then at 540 eV. HSE06, DD-PBE0 and HISS are single points at those structures, at 510 eV. DD-PBE0 has 1/ε∞ = 0.24 of exact exchange, by the film's calculated ε∞, and HISS is a double range-separated hybrid. An even number of electrons was relaxed without spin, and then tested for a lower magnetic state in r²SCAN, but in the hybrids' single points only at saddles with a narrow gap, and where Ti has about a fifth or more of r²SCAN's highest filled level. \"HSE06, relaxed\" is no single point, but has each structure converged again in HSE06. At each charge DFT relaxed starting structures about the site, and for a full shell that stayed there a learned potential proposed more. The lowest form at the site was taken, which needn't be the lowest in the cell. Where hops were searched, it then settled, step by step, into any lower minimum that it reaches with its electrons kept, either over less than 0.2 eV or, if that minimum is no hop away, by a way no higher than its lowest hop. Values are for the settled form unless they say otherwise. No search was made for single electrons on one or two Ti ions, which r²SCAN may not hold. H was searched throughout one sphere, of radius 3.5 Å about an O, so its forms lie at different places. At +1 it's a hydroxyl. At −1 it was searched as H⁻ on metal, and separately as a hydroxyl beside two electrons that metals trap within 4.2 Å of the H, and a level takes the lower of those in each method unless it says otherwise. That second search mostly began by drawing two metals together as the O between them made way, or by making room for a lone pair on any Sn, Sb or Ge. It had no learned potential, hops or settling, so how fast its form arises is unknown, and charge 0 wasn't started from it. A formation energy has the Fermi level at the conduction edge, counts O from ½O₂ and H from ½H₂ at rest, and has Kumagai and Oba's correction for a charge's images. A level (q/q′) is the Fermi level at which those charges tie. Levels are counted from the same method's conduction edge in the perfect cell, with its atoms at rest, so a negative one is in the gap and a positive one in the band. That edge is at Γ, from a 2×2×2 mesh. Electrons that spread over more than a quarter of the atoms are the band's, and give no value. Atoms' shares and charges, lengths and harmonic wavenumbers are r²SCAN's. A free energy adds the ideal gas and three modes for each atom that comes or goes, and no other change in the film's vibrations or edges. To see whether the glass itself had relaxed, each full shell's form was undone, with any missing O put back in the best of up to 25 holes. A form one hop away wasn't, and may include such a gain. It's the end of one of the lowest few hops, and others may end lower. A metal counts as bonded to O and to H within 2.65 and 2.45 Å for In and 2.55 and 2.3 Å for Ti. A bond to O is broken or made if it passes that by 0.15 Å on both sides. Coordinates are in Å from the O, the vacant site, the H or the middle of two H.", "film's_making": "The film is modelled by 6 cubic and periodic cells of 155 atoms, with no surface and no hydrogen of their own. They're fully oxidised (In at +3, Ti at +4), so no cation dopes them, and they have no carriers. A learned potential cooled each from a melt, at 30 K/ps from 1,900 to 700 K, at no pressure. Its cations began mixed at random, and cells so small can't show whether they would separate. 1 more of this film's cells was dropped for beginning to crystallise. r²SCAN relaxed the cells to zero pressure, though a cube keeps a shear stress, mostly of 1 to 2 GPa, and aged them: it put a vacancy (neutral, and +2) or a proton at each O, or a hydride beside each metal atom, relaxed, undid that and relaxed again, and kept forms that were over 0.04 eV lower with no O–O or metal–metal bond. A wider search can still find lower ones. A sputtered or ALD film isn't made so, and its structure may differ.", "known_errors": "A random sample of defects was repeated, across some tens of amorphous oxides of In or Sn with various other cations. At the same structures, 34 r²SCAN levels differed in VASP by 0.03 eV, and 70 formation energies by 0.05 (root mean squares; 2 and 4% of the gap). From each method's conduction edge, 136 levels lay on average 0.53 eV higher in r²SCAN than in the RPA with G₀W₀'s edge, and 0.38 higher in HSE06 (20 and 14% of G₀W₀'s gap). DD-PBE0's and HISS's differed from the RPA's by 2 and 4% of it (root mean squares), though their gaps are 19 and 23% wider. None of those was a one-electron level, or that of a hydroxyl's own search. At 16 sites in ten oxides with other cations than In, Ga and Zn, about 50% more starts were added to r²SCAN's search for a hydroxyl at −1. Fourteen kept their energy within 0.05 eV. One came out 0.09 eV higher, and one 0.74 lower, which lowers its level by about a third of r²SCAN's gap. The following tests are of the same methods in amorphous In–Ga–Zn oxides. At 34 sites r²SCAN's search was repeated with twice the effort and another seed. Of their 60 forms, 49 kept their energy within 0.05 eV. Seven came out lower, by up to 0.4 eV (about 30% of r²SCAN's gap), and four higher, by up to 0.75. Forms in five compositions were relaxed again in cells eight times as large, in r²SCAN at the lower cutoff and with no new search. Some bare vacancies then gave their electrons to the band, and fell by 0.4 to 1.5 eV (30% of r²SCAN's gap or more), so the small cell can hold forms that a film wouldn't. They were all three neutral ones whose filled level lay within 0.3 eV of the conduction edge, three of 13 from there to 0.7, and seven of nine at +1 within 0.6, but none of 13 deeper forms. With electrons kept at the defect, 39 levels moved by 0.05 eV (root mean square; 4% of that gap), and 81 formation energies by 0.06, but 20 others, in which more than five atoms move over 0.5 Å, by 0.18 (15%). Those tests were made before the hydroxyl was searched at −1. With about twice the starts its energy stayed within 0.05 eV at 17 of 24 sites, fell at six, by up to 0.3 eV (about 25% of r²SCAN's gap), and rose at one, by 0.4. A site then also starts from the whole cell's other minima, which lowered about one in eight, by a median of 0.3 eV and up to 1.2. Others may be missed by as much. In cells eight times as large, 20 forms with two electrons trapped beside one H were relaxed again too. Five of the nine whose filled level lay over r²SCAN's conduction edge or within 0.3 eV of it gave them to the band, but none of 11 deeper ones. With their electrons kept, their levels moved by 0.05 eV (root mean square; 3% of r²SCAN's gap). With the hydroxyl, 13 r²SCAN levels differed in VASP by 0.02 eV (2% of the gap), and 11 lay on average 0.57 eV over the RPA's, HSE06's 0.36 over, DD-PBE0's 0.04 under and HISS's 0.06 over (19, 12, 1 and 2% of G₀W₀'s gap). The correction for images puts its whole charge at the H, which by a model of two point charges lowers its level by about 0.02 eV.", "lab_check": "Nothing that this method gives for defects in this film has been checked against measurements. Against six measured amorphous oxides with Sn or Mg, HSE06's gaps were on average 31% too narrow, and HISS's and DD-PBE0's 12 and 15% off (root mean squares). What follows is of the same method in oxides of In, Ga and Zn alone. We found no measured thermodynamic level or formation energy of this defect in an amorphous film, so those and their trends with composition are unchecked. r²SCAN and HSE06 make H a shallow donor in crystalline ZnO, In₂O₃ and β-Ga₂O₃, as H or muonium is observed to be, while DD-PBE0 and HISS put its (+1/−1) level 0.3 eV under β-Ga₂O₃'s conduction edge. In dense amorphous InGaZnO₄ each method makes the lowest H⁺ stabler than the lowest H⁻ up to the conduction edge, in all eight cells, and in HSE06 no neutral atom was stable at any of 58 sites, as measured carriers and muons imply. A hydroxyl beside two trapped electrons, which was searched after that check, is stabler than the cell's lowest H⁺ at the edge in one of them in DD-PBE0 and HISS, and in none in r²SCAN or HSE06. With no bar set, H⁻'s filled level there (at the 50 or so sites where it stood out from the valence band) was on average 27% shallower in HSE06 than a measured state that grows with H but may be OH's, and 3 to 6% deeper in HISS and DD-PBE0. Five of hydrogen's harmonic wavenumbers in crystalline ZnO and In₂O₃ were 5.3% from measured ones in r²SCAN (root mean square, with the stretches' anharmonicity taken out), which just misses our bar of 5%. HSE06's gap of amorphous InGaZnO₄ is 21% under measured ones, and DD-PBE0's and HISS's are 8 to 9% over.", "cell": {"atoms": "In50 Ti10 O95", "side_Å": 12.6, "film's_density_g/cm³": 6.37}, "site": "cell 4, site 86, an O that was chosen at random, apart from its cell's others", "cell's_gap_eV": {"r²SCAN": 1.74, "HSE06": 2.7, "DD-PBE0": 3.32, "HISS": 3.63, "HSE06, relaxed": 2.75}, "calculated_static_permittivity_in_the_correction": 18.1, "charges": [{"charge": "+1", "starting_structures": "60, of which 15 went to another place or bonding", "hydrogen_is": "a hydroxyl", "hydrogen": [{"nearest_O_Å": 0.994, "next_O_Å": 1.82, "between_those_O_Å": 2.79, "nearest_O's_metals": "In at 2.15 Å (6 O), In at 2.23 Å (6 O), In at 2.32 Å (6 O)", "Bader_charge_e": 0.61}], "from_the_chosen_site_Å": 1.31, "film's_change": {"furthest_move": "O by 0.33 Å"}, "atoms_within_3.5_Å_xyz": "H 0.00 0.00 0.00; O -0.95 0.23 -0.17; O 1.56 -0.37 0.86; In -1.64 -0.04 1.85; O 1.18 0.16 -2.19; In -1.22 0.15 -2.39; In 2.28 -1.17 -0.98; In -1.15 2.53 0.00; In 1.64 1.56 1.68; O -0.66 1.87 2.02; O 1.13 2.63 -0.06; O 0.90 -2.79 -1.29; O -0.79 2.32 -2.12; O -0.02 -0.94 3.13; O -1.58 -1.90 -2.26; In 1.49 2.26 -2.09; In 1.67 -2.21 2.13", "H's_wavenumbers_cm⁻¹": [3184, 1098, 942], "formation_energy_eV": {"r²SCAN": -0.66, "HSE06": -0.54, "DD-PBE0": -0.26, "HISS": -0.22, "HSE06, relaxed": -0.49}, "of_which_the_images'_correction_in_r²SCAN_eV": 0.09}, {"charge": "0", "searched_without": "any start from the hydroxyl beside trapped electrons, which with one electron may be a form too, and the lowest", "starting_structures": "2, of which 1 trapped their charge elsewhere in the film and 1 gave electrons to the conduction band", "no_form": "r²SCAN found none here, and the hybrids weren't tried."}, {"charge": "−1", "searched_as": "H⁻ on metal", "starting_structures": "45, of which 5 went to another place or bonding and 11 gave electrons to the conduction band", "hydrogen_is": "H on metal", "hydrogen": [{"nearest_O_Å": 2.516, "its_metals": "In at 1.96 Å (5 O), In at 2.17 Å (5 O)", "Bader_charge_e": -0.52}], "from_the_chosen_site_Å": 3.97, "film's_change": {"furthest_move": "O by 1.28 Å", "move_over_0.5_Å": "2 O", "bonds_broken": "2 In–O", "bonds_made": "3 In–O"}, "atoms_within_3.5_Å_xyz": "H 0.00 0.00 0.00; In -1.43 1.01 0.89; In 1.49 -0.66 1.42; O 2.27 -0.93 -0.55; O 0.13 0.70 2.44; O -0.71 2.62 -0.32; O -2.23 -0.91 1.42; O -2.67 0.55 -0.92; O 0.48 -2.57 1.24; In 1.58 -0.26 -2.58; O 1.22 1.73 -2.22; In -1.18 1.77 -2.21; In 1.19 -2.79 -0.82; O -0.60 -0.07 -3.09; In -2.57 -1.64 -0.79; In 1.45 2.87 -0.45; O -1.00 -2.97 -1.27", "H's_wavenumbers_cm⁻¹": [1222, 831, 614], "highest_filled_Kohn–Sham_level_with_over_8%_on_H,_where_near_or_over_the_valence_edge_eV": {"r²SCAN": -1.58, "HSE06": -2.34, "DD-PBE0": -2.96, "HISS": -3.11, "HSE06, relaxed": -2.35}, "formation_energy_eV": {"r²SCAN": 1.08, "HSE06": 0.98, "DD-PBE0": 0.69, "HISS": 0.63, "HSE06, relaxed": 0.96}, "of_which_the_images'_correction_in_r²SCAN_eV": 0.05, "to_add_for_a_free_energy_eV": {"for its H, against 0.05 bar of H₂": {"100 °C": 0.28}}}, {"charge": "−1", "searched_as": "a hydroxyl beside two trapped electrons", "starting_structures": "84, of which 32 gave electrons to the conduction band, 13 went to another place or bonding and 5 trapped their charge elsewhere in the film", "hydrogen_is": "a hydroxyl", "hydrogen": [{"nearest_O_Å": 0.977, "next_O_Å": 2.07, "between_those_O_Å": 3.03, "nearest_O's_metals": "In at 2.25 Å (6 O), In at 2.29 Å (6 O), In at 2.57 Å (7 O)", "Bader_charge_e": 0.57}], "trapped_electrons": {"of_the_highest_filled_level": "In with 4 O has 20% (and gains 0.63 e), In with 4 O has 17% (and gains 0.48 e)", "closest_of_those_metals": "In–In at 2.79 Å, against 3.73 in the perfect film"}, "from_the_chosen_site_Å": 3.01, "film's_change": {"furthest_move": "O by 2.79 Å", "move_over_0.5_Å": "8 O and 4 In", "bonds_broken": "12 In–O and 1 Ti–O", "bonds_made": "13 In–O"}, "atoms_within_3.5_Å_xyz": "H 0.00 0.00 0.00; O 0.15 0.96 0.12; O -0.77 -1.87 -0.45; In -2.45 -0.47 -0.24; In 1.72 0.60 1.74; O 2.54 0.11 -0.26; O 0.61 -1.20 2.26; In 1.61 1.04 -1.99; In -1.31 2.25 1.27; O -2.15 0.40 1.90; O 1.11 -1.08 -2.46; In 2.29 -2.02 -0.95; O -2.60 1.80 -0.48; O -0.31 1.51 -2.87; O -2.23 -0.51 -2.43; O 0.30 2.11 2.73", "H's_wavenumbers_cm⁻¹": [3511, 996, 766], "trapped_electrons'_Kohn–Sham_level_eV": {"r²SCAN": -0.66, "HSE06": -1.21, "DD-PBE0": -1.82, "HISS": -1.71, "HSE06, relaxed": -1.31}, "formation_energy_eV": {"r²SCAN": 0.23, "HSE06": 0.22, "DD-PBE0": -0.09, "HISS": 0.21, "HSE06, relaxed": 0.21}, "of_which_the_images'_correction_in_r²SCAN_eV": 0.05, "relaxed_at_+1,_in_r²SCAN_at_the_lower_cutoff": {"over_the_form_given_at_+1_eV": 1.39, "film's_furthest_atom_from_its_first_place_Å": 2.82}}], "level_(+1/−1)_from_the_conduction_edge_eV": {"r²SCAN": 0.44, "HSE06": 0.38, "DD-PBE0": 0.08, "HISS": 0.21, "HSE06, relaxed": 0.35}, "that_level_with_each_form_at_−1_eV": {"searched as H⁻ on metal": {"r²SCAN": 0.87, "HSE06": 0.76, "DD-PBE0": 0.47, "HISS": 0.42, "HSE06, relaxed": 0.73}, "searched as a hydroxyl beside two trapped electrons": {"r²SCAN": 0.44, "HSE06": 0.38, "DD-PBE0": 0.08, "HISS": 0.21, "HSE06, relaxed": 0.35}}, "stable_charge_at_the_conduction_edge,_before_any_hop": {"r²SCAN": "+1", "HSE06": "+1", "DD-PBE0": "+1", "HISS": "+1", "HSE06, relaxed": "+1"}, "those_methods_agree_on_it": true, "notes": ["In the first form at −1, it settled outside the places or the bonding that were searched, and the values are for where it went.", "In the second form at −1, the film doesn't go back once the defect is undone, but in r²SCAN stays 1.39 eV over where it began."], "note_on_the_runs": "A run of rough relaxations has up to four, with the time of all and the steps of the longest.", "run_times": ["rough r²SCAN relaxations of a search, in our DFT code, 57 runs (155 to 156 atoms): 56 to 2,153 s each on 4 vCPUs (AMD EPYC, AMD EPYC 9755, Intel Xeon).", "relaxations with a learned potential, and not DFT, 2 runs (156 atoms): 5 to 7 s each on one shared H100.", "r²SCAN relaxation and single point, in our DFT code, 5 runs (155 to 156 atoms): 229 to 509 s each on 8 vCPUs (AMD EPYC, Intel Xeon).", "single points in HSE06, DD-PBE0, HISS, with the search for lower states, in our DFT code, 4 runs (155 to 156 atoms): 41 to 63 s each on one H100.", "HSE06 relaxation and single point, in our DFT code, 4 runs (155 to 156 atoms): 22 to 28 s each on one H100.", "r²SCAN force constants by finite differences, in our DFT code, 3 runs (156 atoms): 233 to 681 s each on 8 vCPUs (AMD EPYC 9755, Intel Xeon).", "the molecule H₂ in each method, in our DFT code (2 atoms): 312 s on 8 vCPUs (Intel Xeon).", "single points in r²SCAN, HSE06, DD-PBE0, HISS, with the search for lower states, in our DFT code (155 atoms): 114 s on one H100.", "single points in HSE06, with the search for lower states, in our DFT code (155 atoms): 37 s on one H100."]}